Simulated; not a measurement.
{"material": "Fm-3m Au(100) on P4₂/ncm AuBr(001)", "family": "metals on semiconductors and insulators", "design": {"substrate": "AuBr", "film": "Au", "fit": 1}, "method": "One abrupt interface between two stoichiometric slabs in vacuum, at 0 K, with the film strained to the substrate. Indices are on the axes of each space group's standard setting. Each crystal was relaxed beforehand in r²SCAN+rVV10 in VASP. The learned potential PET-MAD ranked its faces and endings, and with D3 chose the arrangement, and but for magnetic metals and some other magnets set the film's thinning and inner displacements and each slab's far face, which DFT holds as they are. r²SCAN+rVV10 in our DFT code (PAW, 480 eV, dipole correction) relaxed up to 6 Å on each side of the interface, and the same atoms of each slab alone, for up to three pairs of endings. The values are those of the pair with the highest work of separation less the cost of its two cuts, which is the potential's less what the bare slabs gain in DFT. Band edges are those of the unstrained bulk crystals in HSE06, plus any spin–orbit shift from r²SCAN in VASP, lined up by the atoms' potentials in each slab's middle, and followed to the interface along any field there.", "check_against_measurements": {"summary": "The barriers were compared with published measurements on 249 pairs, whatever face was measured and with a pair's two barriers related by its measured gap, and were 0.45 eV off for electrons and 0.53 for holes (root mean square), with the largest misses on wide gaps. Their differences between two substrates under one metal beat predicting none, though for electrons only narrowly without the gaps of over 5 eV, but those between two metals on one substrate didn't: they were 0.44 eV off against 0.38, though 70% of those measured at 0.2 eV or more had the right sign. The works were compared with those of 62 pairs, mostly from liquid drops on ceramics or glass and then raised by 28% (the median by which the solid metals' calculated surface energies exceed their liquids' measured surface tensions), and were 0.76 J/m² too high on average, most of all on nitrides, SiC and diamond, and their differences were worse than predicting none (1.04 against 0.54 J/m²). The dipole is unchecked. Where two metals' barriers were calculated to differ by 0.65 eV or more, the measured difference was typically a third of that, so a ranking of metals is the calculation's, and may not hold in real contacts. The 25 electron barriers that were calculated at 0.6 eV or less, with 1.5 eV or more for holes, were 0.5 eV too low on average. About a fifth of the library was added after this comparison: most of its magnets, ordered alloys and semimetals, every crystal of over 24 atoms, and those with Pr, Nd or a noble gas. Eleven electron barriers with those metals, seven of them Cr's, were then 0.77 eV off, or 0.43 without Cr on BN, which was 2.2 eV too low. Three more were stopped unfinished.", "properties": {"electron barrier": {"bar": "missed, with an error in a change of substrate of 0.63 eV, against a bar of 0.40 and 1.31 for predicting no change", "least_change_taken_as_resolved": "0.65 eV"}, "hole barrier": {"bar": "missed, with an error in a change of substrate of 0.80 eV, against a bar of 0.40 and 1.71 for predicting no change", "least_change_taken_as_resolved": "0.8 eV"}}, "failed": {"a barrier's change between two metals on one substrate": "an error of 0.44 eV, against a bar of 0.40 and 0.38 for predicting no change", "work of separation": "an error in a change of 1.04 J/m², against a bar of 0.45 and 0.54 for predicting no change"}}, "warnings": ["Nothing tests how far the two crystals would react in time, or whether this interface could be grown. Other faces, endings or oxygen contents can give very different values."], "caution": "Some of these results are doubtful; see the notes after them.", "substrate": {"formula": "AuBr", "space_group": "P4_2/ncm", "lattice_lengths_A": [4.184, 4.184, 12.564], "face": "(001)", "cells_in_the_ending": 1, "outer_planes_before_relaxing": "Br, Au₂ at 2.0 Å", "on_the_relaxed_bare_face": "each element's outermost atom lies at a depth of 0.0 Å for Br and 2.0 Å for Au", "hse06_gap_eV": 2.5, "r2scan_rvv10_gap_without_spin_orbit_coupling_eV": 1.82, "spin_orbit_coupling_included": true, "bare_ionisation_energy_eV": 5.8, "bare_electron_affinity_eV": 3.3}, "film": {"formula": "Au", "space_group": "Fm-3m", "lattice_lengths_A": [4.112, 4.112, 4.112], "face": "(100)", "cells_in_the_ending": 1, "outer_planes_before_relaxing": "Au, Au at 2.1 Å", "note": "The lattice lengths are the unstrained crystal's, and the bare levels the strained film's.", "bare_work_function_eV": 5.26}, "fit": "2 cells of Au(100) on 1 of AuBr(001), with [010] along [100], in 17.5 Å² and 24 atoms; the film is strained by +1.8% and +1.8% in the plane and −3.2% along its normal", "values": {"electron_barrier_eV": 1.36, "hole_barrier_eV": 1.14, "work_of_separation_J_per_m2": 0.46, "shortest_distance_across_A": 3.12, "interface_dipole_eV": 0.6}, "standard_errors": {}, "definitions": {"electron_barrier_eV": "The substrate's conduction edge less the Fermi level.", "hole_barrier_eV": "The Fermi level less the substrate's valence edge.", "work_of_separation_J_per_m2": "The energy to part the interface into two relaxed slabs, with the film still strained.", "shortest_distance_across_A": "The shortest distance between an atom of the substrate and one of the film.", "interface_dipole_eV": "How far joining raises the film's levels against the substrate's, from where a common vacuum level puts them."}, "search": ["the learned potential PET-MAD, with D3's dispersion, relaxed 32 placings, and has a work of separation of 0.43 J/m² for this one", "AuBr ends, before relaxing and in one cell of its face, in Br, Au₂ at 2.0 Å"], "other_endings": [], "bonding": "shortest distance across 3.12 Å (Au–Br, the film's atom first); contacts within 1.17 times their covalent radii and 0.7 Å of both atoms' shortest: none", "structure": {"cell_A": [[4.184, 0.0, 0.0], [0.0, 4.184, 0.0], [0.0, 0.0, 43.2]], "symbols": "Br Au Au Br Br Au Au Br Br Au Au Br Au Au Au Au Au Au Au Au Au Au Au Au", "substrate_atoms": 12, "positions_from_the_learned_potential_A": [[0.0, 2.09, 7.07], [1.05, 1.04, 9.06], [3.14, 3.13, 9.07], [2.09, 4.18, 11.05], [0.0, 2.09, 13.35], [3.14, 1.05, 15.34], [1.05, 3.14, 15.34], [2.09, 0.0, 17.32], [4.17, 2.1, 19.61], [1.04, 1.04, 21.6], [3.12, 3.14, 21.6], [2.08, 4.18, 23.62], [1.2, 0.95, 36.13], [1.2, 3.04, 34.16], [1.2, 0.96, 32.15], [1.2, 3.05, 30.16], [1.21, 0.94, 28.15], [1.18, 3.0, 26.19], [3.29, 3.04, 36.13], [3.29, 0.95, 34.16], [3.29, 3.05, 32.15], [3.29, 0.96, 30.16], [3.29, 3.05, 28.15], [3.34, 0.98, 26.19]], "relaxed_positions_A": [[0.0, 2.09, 7.07], [1.05, 1.04, 9.06], [3.14, 3.13, 9.07], [2.09, 4.18, 11.05], [0.0, 2.09, 13.35], [3.14, 1.05, 15.34], [1.05, 3.14, 15.34], [2.09, 0.0, 17.32], [4.18, 2.1, 19.54], [1.06, 1.04, 21.52], [3.13, 3.16, 21.53], [2.1, 4.2, 23.55], [1.2, 0.94, 36.17], [1.2, 3.04, 34.2], [1.2, 0.95, 32.2], [1.2, 3.04, 30.22], [1.21, 0.94, 28.25], [1.17, 3.01, 26.28], [3.29, 3.04, 36.17], [3.29, 0.94, 34.2], [3.29, 3.04, 32.2], [3.3, 0.95, 30.22], [3.28, 3.05, 28.24], [3.32, 0.98, 26.28]], "largest_force_eV_per_A": 0.011}, "notes_on_the_results": {"known_limit": "Against measurements of liquid metals on crystals with a gap, this method's works of separation did worse than predicting no change. They are those of ideal, clean faces, and can be many times the measured ones, above all on diamond, SiC and nitrides. ", "warnings": ["The calculated cell of AuBr differs in shape from its measured one by over 5%, so the fit and the strains may not be the real crystal's."]}, "run_times": ["structure search with the learned potential PET-MAD and D3 (24 atoms): 62 s on 16 vCPUs (AMD EPYC).", "r²SCAN+rVV10 potentials and edges of a bulk crystal in our DFT code (8 atoms): 5 s on 16 vCPUs (AMD EPYC).", "HSE06 band edges of a bulk crystal in our DFT code (8 atoms): 9 s on 16 vCPUs (AMD EPYC).", "r²SCAN+rVV10 relaxation of a slab in our DFT code, 3 runs (12 to 24 atoms): 30 to 80 s each on 16 vCPUs (AMD EPYC, Intel Xeon).", "r²SCAN+rVV10 single point of a slab in our DFT code, 3 runs (12 to 24 atoms): 14 to 68 s each on 16 vCPUs (AMD EPYC, Intel Xeon)."]}